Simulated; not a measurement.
{"formula": "Fe3Pd12Au", "space_group": "P4/mmm", "property": "Mössbauer parameters", "of": {"nucleus": "197Au"}, "method": {"name": "r²SCAN", "program": "dft", "known_error": "Those of linear gold(I) were 11 to 38% too small, and those of square-planar gold(III) up to 1.9 mm/s off, most of all where the measured one is near zero. These runs use the DFT code's usual PAW data, as the ground state did."}, "notes": ["The hyperfine field rests on the calculated magnetic order, leaves out its orbital and dipolar parts, which can be as large, and isn't given as a value. It has hardly been tested at this nucleus, and may be several times off.", "Spin–orbit coupling is left out, which can move the gradients at and beside Au. In our tests it moved some heavy elements' by next to nothing, and Bi's in Bi₂Se₃ by over half.", "The gradients are those of the magnetic state, whose order, uneven filling of the orbitals or slight distortion can give a site a gradient or an asymmetry that the structure's symmetry forbids.", "The remaining notes are on the crystal's structure and ground state.", "r²SCAN puts the magnetic metals Cr, Fe and Co too low in energy beside many of their compounds, so one that has been made can seem unstable, most of all where that element is among its competing phases.", "r²SCAN can give a metal moments that are too large, or that the real one lacks, and can choose the wrong order."], "values": {"sites": {"Au": {"isomer_shift_mm_per_s": null, "quadrupole_splitting_mm_per_s": 0.33, "Vzz_1e21_V_per_m2": 3.1, "asymmetry": 0, "Vzz_axis": "along c", "contact_hyperfine_field_T": null}}}, "structure": {"cell": {"a": 3.886, "c": 15.552}, "sites": [["Fe", "1a", 0, 0, 0], ["Fe", "2g", 0, 0, 0.2491], ["Pd", "1c", 0.5, 0.5, 0], ["Pd", "1d", 0.5, 0.5, 0.5], ["Pd", "2h", 0.5, 0.5, 0.245], ["Pd", "4i", 0, 0.5, 0.1227], ["Pd", "4i", 0, 0.5, 0.3665], ["Au", "1b", 0, 0, 0.5]], "relaxed_in": "r²SCAN", "starting_structure": "a calculated one from the Alexandria database"}, "ground_state": {"method": "r²SCAN", "program": "dft", "energy_above_hull_meV_per_atom": 7, "magnetic_order": "ferromagnetic"}, "notes_on_the_results": {"notes": ["The parameters are for atoms at rest. Velocities are for the γ ray of 77.3 keV. The splitting has the sign of eQVzz, for the ground level's tabulated quadrupole moment Q of +547 mb (Stone, IAEA, INDC(NDS)-0833, 2021).", "At Au the isomer shift comes out as +1.61 mm/s.", "At Au, a coarser mesh of k-points changes the quadrupole splitting by 0.04 mm/s.", "At Au the calculation gives a contact hyperfine field of −75.0 T, counted as positive along the crystal's net spin moment.", "By Löwdin's projections in the DFT code, Au's d orbitals hold 9.70 electrons, and dxy + dx²−y² − (dxz + dyz)/2 − dz² is 0.00, with z along the axis of Vzz. These counts move charge from anions to cations, so they compare only between sites with like neighbours, and to about 0.03 electron. A positive imbalance makes Vzz more positive, but uneven p orbitals, which aren't counted, often outweigh it.", "The isomer shift is against a source in Pt, from the density at the nucleus by a straight line that is fitted to the measured shifts of 12 sites. It misses those by nearly a fifth of their range, so the shift isn't given as a value."]}, "run_times": {"this_property": ["r²SCAN single point with electric field gradients (16 atoms, 768 k-points, spin-polarised): 67 s on 16 vCPUs (Intel Xeon).", "r²SCAN single point with electric field gradients on a coarser k-mesh as a check (16 atoms, 392 k-points, spin-polarised): 2.5 min on 4 vCPUs (Intel Xeon).", "r²SCAN single point (16 atoms, 1,152 k-points, spin-polarised): 3.8 min on 16 vCPUs (Intel Xeon).", "Together these used 89 vCPU-minutes."]}}